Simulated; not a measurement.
{"title": "A matched pair for the selective deposition of Mo: MoO₂Cl₂, with BuPO₃H₂ as the inhibitor, on TaN(100) and on HfO₂", "precursor": "MoO₂Cl₂ [dichlorodioxomolybdenum]", "inhibitor": "BuPO₃H₂ [butylphosphonic acid]", "co-reactant": "H₂ [hydrogen]", "series": ["Selective deposition: MoO₂Cl₂ [dichlorodioxomolybdenum], after BuPO₃H₂ [butylphosphonic acid], on two surfaces. The first is each member in turn, and the second is amorphous HfO₂ with 6.7 OH per nm²", "Selective deposition: MoO₂Cl₂ [dichlorodioxomolybdenum], after each inhibitor, on two surfaces. The first is bare cubic TaN(100), distorted, and the second is amorphous HfO₂ with 6.7 OH per nm²"], "method": "Plane-wave PAW DFT, on periodic slabs. Learned potentials quenched any glass and proposed the poses and paths, and r²SCAN+rVV10 refined the lowest, so it gives the structures, bond lengths and charges. The other functionals' energies are single points on those structures, with hybrids only where the slab has a gap. A lower pose or path may exist, and only a few sorts of first reaction were searched. On a layer those were up to three sorts at what is left of the surface, and one attack on the inhibitor.", "known_errors": "Such calculations failed our test of whether they predict a measured selectivity. A kinetic rule, which we fixed beforehand, turned their energies into a call of growth on one surface, on the other, or with no selectivity. It was right for 22 of 50 published cases (44%), where always saying “no selectivity” is right for 25. Of the 25 selective cases it got 6 and had 3 backwards, and it called 9 of the other 25 selective. Where all the functionals agreed it was right for 19 of 38. On 24 further cases it got 11, as does that same guess. This tests the slabs, the energies and that rule together, and says nothing of any one energy's accuracy. The simpler comparisons of rates that are given here weren't tested themselves, and neither they nor the methods' agreement should be read as a forecast of whether or where a film grows. Each surface is one small, ideal patch, which is taken to stay as it is. A rate is that of the most reactive site that was found, however scarce, so a face with few such sites can seem as reactive as one with many. Steps, grain boundaries, dirt, later reactions, the precursor's decomposition in the gas and the growth of nuclei are left out, so a ratio of first steps' rates isn't a film's selectivity. This method's transition states missed our check against measurements: r²SCAN+rVV10 put 18 of 19, mostly of small molecules on silicon and metals, lower against the gas than experiments do, and was off by 0.38 eV on average (76% of their mean size, or 3.7 decades in a rate at 250 °C), and rev-vdW-DF2 by 0.30 eV (59%). A second check judged r²SCAN+rVV10's mean errors by pass marks that we fixed beforehand. Its measurements are mostly of small molecules, and its desorptions mostly of weakly bound ones, near 200 K. The 55 free-energy barriers to desorption from metals were 22% off, mostly too high, which passes, but is no better than guessing one value for all (rev-vdW-DF2 was 30% off, mostly too low, and misses). Without Au and Ag r²SCAN+rVV10's error is 32%, which would miss. The 31 on bare oxides and graphite were 18% off, which passes (rev-vdW-DF2 was 29% off, and misses). The 20 prefactors of desorption were 1.5 decades off, mostly too high, which only just passes, but is no better than guessing one value for all. The 16 free-energy barriers to a first reaction on metals were 26% off, mostly too low, which misses (rev-vdW-DF2 was 26% off, mostly too low, and misses). The 14 free-energy barriers to a layer's decomposition on metals were 51% off, mostly too high, which misses, and is no better than guessing one value for all (rev-vdW-DF2 was 50% off, and misses). The worst was four times too high, in a perfect layer that left its fragments no free site, and 3 more layers gave no value. The 10 chances that a precursor reacts at a collision were 4.2 decades off, too high in 8, which misses, and is no better than guessing one value for all (rev-vdW-DF2 was 4.0 decades off, too high in 8, and misses). About half of those references are our estimates from the dose that saturates a face, whereas the calculation is for its best site. The 12 chances that H₂ or CH₄ reacts at a collision with a metal were 1.6 decades off, too high in 12, which passes (rev-vdW-DF2 was 1.0 decades off, too high in 10, and passes). The 43 full layers' densities were 27% off, which misses. On metals the outcome was right for 42 of 43 molecules that react on heating, and 18 of 27 that leave whole, which misses. Another 5 of its slowest cases hadn't ended. No rate was checked for a precursor of Mo, Ru or Hf, on a native oxide, or for any precursor on a layer. The TaN(100) slab isn't in its lowest form. The values here count from the slab as it was prepared, unless they say otherwise. We didn't test whether a state has taken a lower form. Our TaN(100) has only three planes, which may be too few. ", "definitions": "Energies are electronic ones, in eV, with no zero-point term. A binding energy, a top and a reaction energy count from the surface and the molecule apart, and are negative where they lie lower. A reaction's top is its highest saddle, or what stands in for one, and its products may lie higher still. Its barrier is that top above the whole molecule's bound state, as it's given. No barrier was searched between that state and the gas or a path's start, so the desorption barrier is taken as the binding's size. A reaction's values are those of the site where its path was followed, and its product may lie lower at another. A table of the fastest reaction's rates takes each method's own fastest at each temperature. But on a layer each reaction's way in from the gas was followed too, and gives the top where it's the harder step. A layer's loss counts from the intact layer, with any co-reactant apart. It's that of one of the better-held molecules, so a weaker one may go sooner, and the last ones later. A method that has no value for it is given r²SCAN+rVV10's in the fates. Those and the uptakes are a freshly dosed layer's, before any co-reactant. A star marks what is bound to the surface, and ·H a molecule or ligand that has taken up a hydrogen.", "rates": {"about": "Rates are by transition-state theory, from each named method's energies on r²SCAN+rVV10's structures, with a value for each temperature. The spread is the range of the methods' logarithms. rev-vdW-DF2 and optB88-vdW are close kin, so their agreement shows little. Gases are ideal, with their translation, rigid rotation, symmetry number and spin. Calculated vibrations are r²SCAN+rVV10's harmonic ones, of the whole molecule and of the surface's light atoms that it engages. A small imaginary one counts as real, and any under 50 cm⁻¹ is raised to that. Vibrations from the clean face are r²SCAN+rVV10's harmonic ones for the same sort of state without the inhibitor, so they leave out any entropy that crowding takes. Estimated vibrations come from a rule of ours, which turns a gas's rigid motions into soft vibrations and is fitted to calculated ones, so their prefactors are only typical ones. On 919 calculated states, most of them outside that fit, it misses the free energy's thermal part by 12% on average (about 13-fold in a rate at 280 °C), and by far more with bulky ligands, so it's shifted to match a like calculated state where there is one. Every site is taken to cover 0.2 nm², to match the calculated one, to ignore its neighbours and to trap each molecule that strikes it while it's empty. Desorption follows from that by detailed balance. “At once” marks a constant over kT/h, about 10¹³ s⁻¹, where this theory fails and no spread is given. A reaction's rate is how fast an unreacted site is converted for good, if that were its only reaction. A product can fall back until its by-product leaves, or until a further step uses it up, which is assumed to take a second. Only the time that a site spends unreacted is counted, so a rate can exceed that step's. A reaction with no barrier, whose product lies below the bound molecule, is taken straight from the gas, with no wait as that molecule, so its rate is an upper limit. A layer's group that leaves as a molecule counts as lost only once it's in the gas. An H atom that splits off an arriving molecule on a metal is assumed not to return. The rate includes the wait for a molecule, so it can't exceed the collisions, and methods that all reach that limit may still differ on the barrier. Tunnelling, other conformers and a weakly bound molecule's free gliding are left out, so the spread isn't the whole error. These are single steps on an ideal face, and not rates of growth.", "celsius": [250, 400, 550], "pressures_Pa": {"precursor": 10, "inhibitor": 100, "co-reactant": 100}}, "surfaces": {"TaN(100)": {"is": "bare cubic TaN(100), distorted", "note": "Real cubic TaN has vacancies. This perfect, thin slab distorts, which lifts one top N in four and lowers the energy by about 0.17 eV for each top Ta. That pattern is this cell's, not a measured one, and an adsorbate can change it.", "work_function_eV": {"r²SCAN+rVV10": 3.34}}, "HfO₂": {"is": "amorphous HfO₂ with 6.7 OH per nm²", "note": "This is one patch of 1.2 nm² of one glass, whose sites differ from each other and from other patches'.", "slab's_band_edges_from_the_vacuum_eV": {"r²SCAN+rVV10": {"highest_filled": -5.69, "lowest_empty": -1.4}, "HSE06-D3(BJ)": {"highest_filled": -6.39, "lowest_empty": -1.07}}}}, "precursor_on_the_clean_surfaces": {"HfO₂": {"cell": "1.19 nm², 105 atoms before the gas, 1×1 k-points and 540 eV", "doubts": ["Some of these results are doubtful; see the notes after them."], "whole_molecule": {"held_by": "2 bonds between its Mo and the face's O, 1 bond between its O and the face's Hf, 1 hydrogen bond between its Cl and the face's H and 1 hydrogen bond between its O and the face's H", "shortest_distances_Å": {"its Mo to the face's O": 2.07, "its O to the face's Hf": 2.21, "its Cl to the face's H": 2.14}, "its_most_stretched_bond": "Mo–Cl, by 9%", "bader_charge_of_the_bound_molecule_e": -0.22, "binding_energy_eV": {"r²SCAN+rVV10": -1.92, "rev-vdW-DF2": -1.5, "optB88-vdW": -1.7, "HSE06-D3(BJ)": -1.88, "ωB97M-V": -1.86, "spread": "0.42 eV (22%)"}, "vibrations": "calculated", "desorption": {"log10_prefactor_per_second_at_400_C": 18.1, "log10_rate_constant_per_second": {"r²SCAN+rVV10": [0.8, 4.7, 7.1], "rev-vdW-DF2": [4.8, 7.8, 9.7], "optB88-vdW": [3.0, 6.4, 8.5], "HSE06-D3(BJ)": [1.3, 5.0, 7.4], "ωB97M-V": [1.4, 5.1, 7.5], "spread": [4.0, 3.1, 2.6]}}}, "fastest_reaction_by_r²SCAN+rVV10_at_400_C": {"equation": "O–H* + MoO₂Cl₂ → O–MoO₂Cl* + HCl", "doubts": ["Some of these results are doubtful; see the notes after them."], "sort": "exchange of its Cl with the face's O–H", "lengths_at_its_top_Å": {"O–H, parting": 1.37, "H–Cl, forming": 1.44, "Mo–O, forming": 1.89}, "reaction_energy_with_the_by_product_in_the_gas_eV": {"r²SCAN+rVV10": -1.02, "rev-vdW-DF2": -0.77, "optB88-vdW": -0.89, "HSE06-D3(BJ)": -1.1, "ωB97M-V": -1.01, "spread": "0.33 eV (32%)"}, "the_same_with_the_product_settled_to_a_lower_form_which_the_rates_do_not_use_eV": {"r²SCAN+rVV10": -1.22, "rev-vdW-DF2": -0.93, "optB88-vdW": -1.05, "HSE06-D3(BJ)": -1.31, "ωB97M-V": -1.21, "spread": "0.38 eV (31%)"}, "desorption_barrier_of_the_by_product_eV": {"r²SCAN+rVV10": 0.36, "rev-vdW-DF2": 0.33, "optB88-vdW": 0.36, "HSE06-D3(BJ)": 0.38, "ωB97M-V": 0.28, "spread": "0.10 eV (28%)"}, "vibrations": "calculated", "log10_prefactor_per_second_at_400_C": 12.4, "notes_on_the_results": {"doubts": ["An approximate top stands in for its transition state, so its rate is rough.", "Its top is a saddle that a separate search of ours found, and wasn't converged again here."]}}, "other_reactions": [{"equation": "MoO₂Cl₂ → MoO₂Cl* + Cl*", "doubts": ["Some of these results are doubtful; see the notes after them."], "notes_on_the_results": {"doubts": ["At 400 °C its product mostly falls back.", "One of its bonds parts where no saddle was located, so its saddle is that of another stage.", "Its saddle is very loose, or another motion's."]}}, {"equation": "O–H* + MoO₂Cl₂ → O–MoOCl₂(OH)*", "doubts": ["Some of these results are doubtful; see the notes after them."], "notes_on_the_results": {"doubts": ["At 400 °C its product mostly falls back.", "Its reaction energy is that of a lower form of the product, to which no way was calculated."]}}], "notes_on_the_results": {"doubts": ["D3's coefficients for Mo switch near these structures, by a step of about 0.09 eV for each such atom, so HSE06-D3(BJ)'s values are less sure."]}}}, "inhibitor_on_the_clean_surfaces": {"TaN(100)": {"cell": "1.54 nm², 96 atoms before the gas, 3×3 k-points and 540 eV", "doubts": ["Some of these results are doubtful; see the notes after them."], "whole_molecule": {"held_by": "1 bond between its P and the face's N and 3 bonds between its O and the face's Ta", "shortest_distances_Å": {"its P to the face's N": 1.68, "its O to the face's Ta": 2.16}, "its_most_stretched_bond": "P–O, by 18%", "bader_charge_of_the_bound_molecule_e": -0.05, "binding_energy_eV": {"r²SCAN+rVV10": -2.79, "rev-vdW-DF2": -2.43, "optB88-vdW": -2.55, "spread": "0.36 eV (13%)"}, "vibrations": "calculated", "desorption": {"log10_prefactor_per_second_at_400_C": 20.3, "log10_rate_constant_per_second": {"r²SCAN+rVV10": [-5.3, 0.4, 4.0], "rev-vdW-DF2": [-1.8, 3.1, 6.3], "optB88-vdW": [-3.0, 2.3, 5.5], "spread": [3.5, 2.7, 2.3]}}}, "fastest_reaction_by_r²SCAN+rVV10_at_400_C": {"equation": "BuPO₃H₂ → O₂P(OH)Bu* + H*, by O–H scission, with the H going to the face's N", "doubts": ["Some of these results are doubtful; see the notes after them."], "sort": "scission of its O–H bond at the face's N", "bader_charge_of_the_gas's_atoms_at_its_end_e": -0.42, "vibrations": "calculated", "notes_on_the_results": {"doubts": ["No barrier was found on the path to its product, so its rate is an upper limit.", "Its reaction energy is that of a lower form of the product, to which no way was calculated."]}}, "other_reactions": [{"equation": "BuPO₃H₂ → O₂P(OH)Bu* + H*, by O–H scission, on the face's metal atoms"}], "notes_on_the_results": {"doubts": ["The bound molecule's P has become five-fold, by a covalent bond to the face's N. The binding includes that addition, and no barrier to it was searched for.", "The single point of the bound molecule has a force of 0.17 eV/Å, where the run that made its structure had 0.02. That run had no spin, and the single point has moments."]}}, "HfO₂": {"cell": "1.19 nm², 105 atoms before the gas, 1×1 k-points and 540 eV", "whole_molecule": {"held_by": "1 bond between its O and the face's Hf and 2 hydrogen bonds between its H and the face's O", "shortest_distances_Å": {"its O to the face's Hf": 2.17, "its H to the face's O": 1.44}, "its_most_stretched_bond": "O–H, by 10%", "bader_charge_of_the_bound_molecule_e": -0.06, "binding_energy_eV": {"r²SCAN+rVV10": -2.2, "rev-vdW-DF2": -1.91, "optB88-vdW": -2.15, "HSE06-D3(BJ)": -2.32, "ωB97M-V": -2.15, "spread": "0.41 eV (19%)"}, "vibrations": "calculated", "desorption": {"log10_prefactor_per_second_at_400_C": 20.7, "log10_rate_constant_per_second": {"r²SCAN+rVV10": [-0.3, 4.4, 7.3], "rev-vdW-DF2": [2.5, 6.5, 9.1], "optB88-vdW": [0.1, 4.7, 7.6], "HSE06-D3(BJ)": [-1.5, 3.4, 6.6], "ωB97M-V": [0.2, 4.8, 7.6], "spread": [4.0, 3.1, 2.5]}}}, "fastest_reaction_by_r²SCAN+rVV10_at_400_C": {"equation": "OH* + BuPO₃H₂ → O₂P(OH)Bu* + H₂O", "doubts": ["Some of these results are doubtful; see the notes after them."], "sort": "condensation of its O–H with the face's O–H group", "lengths_at_its_top_Å": {"O–H, parting": 1.61, "H–O, forming": 0.99, "Hf–O, forming": 2.83}, "vibrations": "calculated and estimated", "log10_prefactor_per_second_at_400_C": 12.7, "notes_on_the_results": {"doubts": ["Another proposed path, which might be lower, came to nothing in DFT.", "One of its bonds parts where no saddle was located, so its saddle is that of another stage."]}}, "other_reactions": [{"equation": "BuPO₃H₂ → PC₄H₁₀O₃* + H*", "notes_on_the_results": {"doubts": ["No barrier was found.", "At 400 °C its product mostly falls back."]}}, {"equation": "BuPO₃H₂ → O₂P(OH)Bu* + H*, by O–H scission", "doubts": ["Some of these results are doubtful; see the notes after them."], "notes_on_the_results": {"doubts": ["At 400 °C its product mostly falls back.", "Another proposed path, which might be lower, came to nothing in DFT."]}}]}}, "inhibitor_layers": {"TaN(100)": {"form": "a layer of PC₄H₁₀O₃ from BuPO₃H₂, held by O–Ta bonds (BuPO₃H₂ → PC₄H₁₀O₃* + ½ H₂)", "doubts": ["Some of these results are doubtful; see the notes after them."], "molecules_in_the_cell": 8, "height_Å": 8.1, "bonds_to_the_face": {"O–Ta": {"for_each_molecule": 2.0, "mean_Å": 2.13}}, "share_of_the_face_hidden_from_above": 1.0, "widest_opening_from_above_Å": 0.0, "widest_opening_with_one_missing_Å": 1.0, "energy_of_adding_the_first_eV": {"r²SCAN+rVV10": -4.09, "rev-vdW-DF2": -3.64, "optB88-vdW": -3.84, "spread": "0.45 eV (11%)"}, "loss_by_heat": {"equation": "C₄H₁₀O₃P* → C₄H₁₀O₂P* + O*", "doubts": ["An acid's layer on a metal may also decompose by C–H scission, which wasn't searched, and so may go far sooner than this.", "Some of these results are doubtful; see the notes after them."], "reaction_energy_eV": {"r²SCAN+rVV10": 1.21, "rev-vdW-DF2": 1.05, "optB88-vdW": 1.0, "spread": "0.21 eV (17%)"}, "vibrations": "calculated and estimated", "notes_on_the_results": {"doubts": ["By r²SCAN+rVV10 at 400 °C its product mostly falls back, so its rate of crossing is an upper limit on its decomposing by this path.", "In C₄H₁₀O₃P* → C₄H₁₀O₂P* + O* nothing was followed to the gas. Its products were reached by no joined path, and may still lie far above their lowest places. So the molecule may decompose nearly as fast as it crosses that top."]}}, "loss_by_H₂": {"equation": "C₄H₁₀O₃P* + H₂ → BuPO₃H₂ + H*", "doubts": ["Its top is the highest structure on the lowest way through all that DFT's search calculated, and may be no true saddle.", "Some of these results are doubtful; see the notes after them."], "note": "In r²SCAN+rVV10 its top is crossed far faster than this, and the rate is set by the escape of what leaves.", "reaction_energy_with_the_by_product_adsorbed_eV": {"r²SCAN+rVV10": 1.09, "rev-vdW-DF2": 1.14, "optB88-vdW": 1.16, "spread": "0.07 eV (6%)"}, "reaction_energy_with_the_by_product_in_the_gas_eV": {"r²SCAN+rVV10": 3.58, "rev-vdW-DF2": 3.21, "optB88-vdW": 3.57, "spread": "0.37 eV (10%)"}, "vibrations": "calculated", "notes_on_the_results": {"doubts": ["An approximate top stands in for its transition state, so its rate is rough.", "This is of H₂'s binding. No bound state of the whole molecule was found."]}}, "notes_on_the_results": {"doubts": ["The program warned of the clean slab (uncompensated moments).", "The single point of the cell with 4 molecules lies 0.06 eV below its relaxation's last energy, so the two are in unlike electronic states.", "The single point of the cell with 5 molecules lies 0.05 eV below its relaxation's last energy, so the two are in unlike electronic states.", "The program warned of the cell with 5 molecules (changed order).", "The program warned of the cell with 9 molecules (density in vacuum).", "The metal is weakly magnetic at some coverages and not at others, which may be the functional's or the k-mesh's doing."]}}, "HfO₂": {"form": "a layer of PC₄H₁₀O₃ from BuPO₃H₂, held by O–Hf bonds, in place of some of the face's OH (BuPO₃H₂ + OH* → PC₄H₁₀O₃* + H₂O)", "doubts": ["Some of these results are doubtful; see the notes after them."], "molecules_in_the_cell": 4, "molecules_per_nm2": 3.3, "height_Å": 5.4, "bonds_to_the_face": {"O–Hf": {"for_each_molecule": 2.0, "mean_Å": 2.19}}, "hydrogen_bonds": {"the face's O–H to its O": {"for_each_molecule": 0.5, "mean_Å": 2.08}, "its O–H to the face's O": {"for_each_molecule": 0.5, "mean_Å": 1.73}}, "share_of_the_face_hidden_from_above": 0.93, "widest_opening_from_above_Å": 1.6, "widest_opening_with_one_missing_Å": 3.3, "face's_protons_left_in_the_cell": {"O–H": 4}, "energy_of_adding_the_first_eV": {"r²SCAN+rVV10": -2.15, "rev-vdW-DF2": -1.81, "optB88-vdW": -2.03, "HSE06-D3(BJ)": -2.25, "ωB97M-V": -2.28, "spread": "0.47 eV (22%)"}, "loss_by_heat": {"equation": "C₄H₁₀O₃P* + H* → BuPO₃H₂", "doubts": ["Some of these results are doubtful; see the notes after them."], "note": "In r²SCAN+rVV10 its top is crossed far faster than this, and the rate is set by the escape of what leaves.", "reaction_energy_with_the_by_product_in_the_gas_eV": {"r²SCAN+rVV10": 4.0, "rev-vdW-DF2": 3.52, "optB88-vdW": 3.91, "HSE06-D3(BJ)": 4.0, "ωB97M-V": 4.18, "spread": "0.66 eV (16%)"}, "vibrations": "calculated and estimated", "notes_on_the_results": {"doubts": ["Its top has no imaginary vibration among the atoms that were moved, so it's very flat, or needs more of the face to move.", "The layer is crowded, in that its weakest molecule gains up to 0.8 eV less than a lone one in r²SCAN+rVV10. Any one molecule's loss can relieve that, so a fast loss may only thin the layer."]}}, "loss_by_H₂": {"equation": "C₄H₁₀O₃P* + H₂ → BuPO₃H₂ + H*", "doubts": ["Some of these results are doubtful; see the notes after them."], "reaction_energy_with_the_by_product_in_the_gas_eV": {"r²SCAN+rVV10": 3.77, "rev-vdW-DF2": 3.45, "optB88-vdW": 3.79, "HSE06-D3(BJ)": 3.72, "ωB97M-V": 3.8, "spread": "0.35 eV (9%)"}, "vibrations": "calculated", "notes_on_the_results": {"doubts": ["The layer is crowded, in that its weakest molecule gains up to 0.8 eV less than a lone one in r²SCAN+rVV10. Any one molecule's loss can relieve that, so a fast loss may only thin the layer."]}}, "notes_on_the_results": {"doubts": ["A proton moved as the first molecule relaxed, so that its energy is that of PC₄H₉O₃, and not quite its equation's.", "Its first molecule's energy is -2.15 eV in r²SCAN+rVV10, where the separate calculation of its reactions on the clean face gave -1.65, at another site or in another pose or cell."]}}}, "precursor_on_a_full_layer": {"TaN(100)": {"note": "These take the layer as given, though r²SCAN+rVV10 doesn't show it to stay at 550 °C.", "cell": "1.54 nm², with 240 atoms in the slab and its layer, 3×3 k-points and a cutoff of 540 eV", "doubts": ["Some of these results are doubtful; see the notes after them."], "whole_molecule": {"held_by": "the charge that it has traded with the surface, with no bond or hydrogen bond, going by distances", "shortest_distances_Å": {"its Mo to an inhibitor's H": 3.04}, "height_of_its_Mo_above_the_undisturbed_layer's_highest_heavy_atom_Å": 1.7, "bader_charge_of_the_bound_molecule_e": -0.45, "binding_energy_eV": {"rev-vdW-DF2": -0.65, "optB88-vdW": -0.92}, "vibrations": "estimated", "desorption": {"log10_prefactor_per_second_at_400_C": 16.4, "log10_rate_constant_per_second": {"rev-vdW-DF2": [11.6, 12.7, "at once"], "optB88-vdW": [8.9, 10.6, 11.6]}}}, "notes_on_the_results": {"doubts": ["The bound precursor is partly or wholly an ion, with no bond to the face or the layer. Such ions repel, so this binding holds only for about one to a cell, and doesn't show that they would fill the sites. No hybrid checked that transfer of charge, which semilocal functionals tend to overstate."]}}, "HfO₂": {"cell": "1.19 nm², with 169 atoms in the slab and its layer, 1×1 k-points and a cutoff of 540 eV", "doubts": ["Some of these results are doubtful; see the notes after them."], "not_searched": ["The clean face's reaction O–H* + MoO₂Cl₂ → O–MoOCl₂(OH)* wasn't searched here."], "whole_molecule": {"held_by": "bonding of its Mo to an inhibitor's O and hydrogen bonding of its O to an inhibitor's H", "shortest_distances_Å": {"its O to an inhibitor's H": 2.0, "its Mo to an inhibitor's O": 2.16}, "height_of_its_Mo_above_the_undisturbed_layer's_highest_heavy_atom_Å": -1.2, "bader_charge_of_the_bound_molecule_e": -0.13, "binding_energy_eV": {"r²SCAN+rVV10": -0.76, "rev-vdW-DF2": -0.51, "optB88-vdW": -0.77, "HSE06-D3(BJ)": -0.82, "ωB97M-V": -0.84, "spread": "0.33 eV (43%)"}, "vibrations": "estimated", "desorption": {"log10_prefactor_per_second_at_400_C": 17.8, "log10_rate_constant_per_second": {"r²SCAN+rVV10": [11.2, 12.7, "at once"], "rev-vdW-DF2": ["at once", "at once", "at once"], "optB88-vdW": [11.1, 12.6, "at once"], "HSE06-D3(BJ)": [10.7, 12.3, "at once"], "ωB97M-V": [10.5, 12.1, 13.2]}}}, "fastest_reaction_by_r²SCAN+rVV10_at_400_C": {"equation": "[C₄H₉O₃P]H* + MoO₂Cl₂ → [C₄H₉O₃P]MoO₂Cl* + HCl, where the inhibitor's group is in square brackets", "doubts": ["Some of these results are doubtful; see the notes after them."], "sort": "an attack at the inhibitor's own O–H", "lengths_at_its_top_Å": {"O–H, parting": 1.25, "H–Cl, forming": 1.52, "Mo–O, forming": 2.15}, "reaction_energy_with_the_by_product_in_the_gas_eV": {"r²SCAN+rVV10": -0.01, "rev-vdW-DF2": 0.14, "optB88-vdW": -0.05, "HSE06-D3(BJ)": -0.13, "ωB97M-V": -0.23, "spread": "0.37 eV"}, "desorption_barrier_of_the_by_product_eV": {"r²SCAN+rVV10": 0.31, "rev-vdW-DF2": 0.29, "optB88-vdW": 0.34, "HSE06-D3(BJ)": 0.31, "ωB97M-V": 0.26, "spread": "0.08 eV (26%)"}, "vibrations": "calculated and estimated", "log10_prefactor_per_second_at_400_C": 13.3, "notes_on_the_results": {"doubts": ["Its saddle wasn't followed down to the reactants and the products."]}}, "other_reactions": [{"equation": "O–H* + MoO₂Cl₂ → O–MoO₂Cl* + HCl"}, {"equation": "MoO₂Cl₂ → MoO₂Cl* + Cl*", "doubts": ["Some of these results are doubtful; see the notes after them."], "notes_on_the_results": {"doubts": ["At 400 °C its product mostly falls back.", "Its saddle wasn't followed down to the reactants and the products.", "Other bonds changed too, or an inhibitor was pushed up, and the energies include that."]}}], "notes_on_the_results": {"doubts": ["A proton of the surface has already moved in the bound state, from which no path was searched, so a barrier from it is an upper limit, and a rate that waits on it a lower one.", "The search met a form of the layer that lies 0.42 eV below the one that it was given, and its energies count from that.", "Other bonds changed too, or an inhibitor was pushed up, and the energies include that.", "D3's coefficients for Mo switch near these structures, by a step of about 0.13 eV for each such atom, so HSE06-D3(BJ)'s values are less sure."]}}}, "precursor_on_a_layer_with_one_molecule_missing": {"TaN(100)": {"note": "These take the layer as given, though r²SCAN+rVV10 doesn't show it to stay at 550 °C.", "cell": "1.54 nm², with 222 atoms in the slab and its layer, 3×3 k-points and a cutoff of 540 eV", "doubts": ["Some of these results are doubtful; see the notes after them."], "not_searched": ["The products of scission of its Mo–Cl bond didn't keep their bonds as DFT relaxed them."], "whole_molecule": {"held_by": "the charge that it has traded with the surface, with no bond or hydrogen bond, going by distances", "shortest_distances_Å": {"its O to an inhibitor's H": 2.16}, "height_of_its_Mo_above_the_undisturbed_layer's_highest_heavy_atom_Å": -0.3, "bader_charge_of_the_bound_molecule_e": -0.59, "binding_energy_eV": {"r²SCAN+rVV10": -1.24, "rev-vdW-DF2": -1.06, "optB88-vdW": -1.35, "spread": "0.29 eV (23%)"}, "vibrations": "estimated", "desorption": {"log10_prefactor_per_second_at_400_C": 16.4, "log10_rate_constant_per_second": {"r²SCAN+rVV10": [5.8, 8.2, 9.7], "rev-vdW-DF2": [7.6, 9.6, 10.8], "optB88-vdW": [4.8, 7.4, 9.0], "spread": [2.8, 2.2, 1.8]}}}, "notes_on_the_results": {"doubts": ["The whole precursor binds more strongly once it has entered between the inhibitors, which is listed as a reaction.", "The bound precursor is partly or wholly an ion, with no bond to the face or the layer. Such ions repel, so this binding holds only for about one to a cell, and doesn't show that they would fill the sites. No hybrid checked that transfer of charge, which semilocal functionals tend to overstate.", "The search met a form of the layer that lies 0.19 eV below the one that it was given, and its energies count from that."]}}, "HfO₂": {"cell": "1.19 nm², with 153 atoms in the slab and its layer, 1×1 k-points and a cutoff of 540 eV", "doubts": ["Some of these results are doubtful; see the notes after them."], "not_searched": ["The clean face's reaction O–H* + MoO₂Cl₂ → O–MoOCl₂(OH)* wasn't searched here."], "whole_molecule": {"held_by": "bonding of its Mo to an inhibitor's O, bonding of its Mo to the face's O and hydrogen bonding of its Cl to an inhibitor's H", "shortest_distances_Å": {"its Cl to an inhibitor's H": 2.14, "its Mo to the face's O": 2.49, "its Mo to an inhibitor's O": 2.18}, "height_of_its_Mo_above_the_undisturbed_layer's_highest_heavy_atom_Å": -2.3, "bader_charge_of_the_bound_molecule_e": -0.11, "binding_energy_eV": {"r²SCAN+rVV10": -1.1, "rev-vdW-DF2": -0.83, "optB88-vdW": -1.07, "HSE06-D3(BJ)": -1.26, "spread": "0.43 eV (39%)"}, "vibrations": "estimated", "desorption": {"log10_prefactor_per_second_at_400_C": 18.1, "log10_rate_constant_per_second": {"r²SCAN+rVV10": [8.1, 11.8], "rev-vdW-DF2": [10.8, 12.4, "at once"], "optB88-vdW": [8.4, 10.6, 12.0], "HSE06-D3(BJ)": [6.6, 9.2, 10.8]}}}, "fastest_reaction_by_r²SCAN+rVV10_at_400_C": {"equation": "O–H* + MoO₂Cl₂ → O–MoO₂Cl* + HCl", "sort": "exchange of its Cl with the face's O–H", "lengths_at_its_top_Å": {"O–H, parting": 1.49, "H–Cl, forming": 1.4, "Mo–O, forming": 2.02}, "reaction_energy_with_the_by_product_in_the_gas_eV": {"r²SCAN+rVV10": -0.47, "rev-vdW-DF2": -0.29, "optB88-vdW": -0.45, "HSE06-D3(BJ)": -0.63, "spread": "0.34 eV (72%)"}, "desorption_barrier_of_the_by_product_eV": "The products lie under 0.1 eV higher apart than where the path ended, which may be a strained state.", "vibrations": "calculated and from the clean face and estimated", "log10_prefactor_per_second_at_400_C": 13.2}, "other_reactions": [{"equation": "MoO₂Cl₂ → MoO₂Cl* + Cl*", "r²SCAN+rVV10": {"reaction_energy_eV": -1.14}, "notes_on_the_results": {"doubts": ["At 400 °C its product mostly falls back."]}}, {"equation": "[C₄H₉O₃P]H* + MoO₂Cl₂ → [C₄H₉O₃P]MoOCl₂(OH)*, where the inhibitor's group is in square brackets", "r²SCAN+rVV10": {"reaction_energy_eV": -0.92}, "notes_on_the_results": {"doubts": ["At 400 °C its product mostly falls back."]}}], "notes_on_the_results": {"doubts": ["D3's coefficients for Mo switch near these structures, by a step of about 0.11 eV for each such atom, so HSE06-D3(BJ)'s values are less sure."]}}}, "comparison": {"about": "These are calculated steps on ideal slabs, and no forecast of whether or where a film grows, even where the methods agree. A rule that we built on such steps called 22 of 50 published cases of selective deposition rightly (44%), where always saying “no selectivity” gets 25. What follows comes from the same states as the rates above. The precursor's uptake is how often an empty site gains it for at least a second. Where the bound molecule stays that long, every collision is assumed to count, less any that a calculated saddle before that state turns back. Otherwise it's the collisions times the chance of its likeliest reaction that leaves its central atom there. It has a range where a product can fall back or carry that atom off, or where the whole molecule, if it ignored its neighbours, would fill most sites but leaves within a second, as the further step that uses that state up takes a second or no time. Where r²SCAN+rVV10 has a by-product leave within that second, its calculated exit is the further step, and gives no range. By our own criterion the inhibitor stays where a lone molecule takes the layer's form within 100 s at 100 Pa, and then can't return to the gas within a second. A form that loses an H to a metal, or an acidic one to a bare metallic nitride's N or a metal's adsorbed O (whose hop to the metal is assumed), stays instead unless it's over 0.2 eV uphill in free energy, with that H adsorbed or gone as H₂ at 0.1 Pa, and always where we lack the H's energy. The layer is then taken to be complete, unless heat removes one of its molecules, or takes one over the top of a scission on a metal (other than a β hydrogen's), within a second, which may only thin it, and the precursor then has no rate. Nor has it where a form that wouldn't last crosses such a top, or loses one of two fragments other than H, sooner than it returns to the gas. Otherwise, where no form stays the surface is taken to be clean, though a few molecules may still break there, and where only another form does, whose layer wasn't calculated, the precursor has no rate. A layer is full by our own cut-off on what a further molecule gains, and a missing molecule's site is as it was before the inhibitor came. Further bonds, cross-links and reactions of a molecule's leftover ligands are left out, and only a few sorts of loss were searched. A form that has given off a by-product is assumed not to return, though on a hydroxylated oxide it might, by taking a neighbouring OH's proton.", "the_inhibitor's_fate": {"TaN(100)": {"note": "These leave out a possible way of decomposing, which wasn't searched.", "r²SCAN+rVV10": ["stays", "stays", "thins or decomposes"], "rev-vdW-DF2": ["stays", "thins or decomposes", "thins or decomposes"], "optB88-vdW": ["stays", "thins or decomposes", "thins or decomposes"]}, "HfO₂": {"r²SCAN+rVV10": ["stays", "stays", "stays"], "rev-vdW-DF2": ["stays", "stays", "stays"], "optB88-vdW": ["stays", "stays", "stays"], "HSE06-D3(BJ)": ["stays", "stays", "stays"], "ωB97M-V": ["stays", "stays", "stays"]}}, "log10_of_the_precursor's_uptake_on_TaN(100)_over_that_on_HfO₂": {"without the inhibitor": {"r²SCAN+rVV10": [0.0, 0.0, 0.0], "rev-vdW-DF2": [0.0, 0.0, 0.1], "optB88-vdW": [0.0, 0.0, 0.0], "spread": [0.0, 0.0, 0.1]}}, "at_400_C": {"the inhibitor": "By r²SCAN+rVV10, on TaN(100) the inhibitor stays, and on HfO₂ it stays. On TaN(100) heat breaks up a better-held molecule of the layer in very roughly 10^1 s (C₄H₁₀O₃P* → C₄H₁₀O₂P* + O*, +1.2 eV), though its fragments may rejoin. What that leaves can differ from the calculated gap. On TaN(100) the layer may decompose far sooner than calculated, by a scission that wasn't searched. On HfO₂ one more molecule would still lower the free energy, by up to 0.7 eV, so a real layer may be denser, and may block better. By rev-vdW-DF2 and optB88-vdW, on TaN(100) it thins or decomposes.", "without the inhibitor": "By r²SCAN+rVV10, on TaN(100) the precursor binds by 6.8 eV and stays, and is assumed to be taken up at every collision, which is an upper limit, as any barrier on its way in is left out. On HfO₂ the precursor is taken up by reacting (O–H* + MoO₂Cl₂ → O–MoO₂Cl* + HCl), at very roughly 10^4 s⁻¹. On HfO₂ the top is approximate, so the rate is rough. Its calculated uptake is within tenfold on the two by all 3 methods. It's over 1 s⁻¹ on both by all 3 methods."}}}